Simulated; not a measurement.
{"formula": "Mn2PdAu9", "space_group": "P4/mmm", "property": "orbital make-up of the electronic states", "method": {"name": "r²SCAN, with Löwdin's projections of the states", "program": "our DFT code", "known_error": "In our tests on 61 crystals, our DFT code and VASP agreed within 0.05 eV on a centre and 1 point on a share nine times in ten, but another choice of orbitals often changes a share by 10 to 60% of itself, and typically moves a centre by 0.1 eV, or by 0.3 for an early metal's d and 0.7 for a metal's p."}, "notes": ["Our DFT code projects the states on free atoms' orbitals, made orthogonal by Löwdin's method, and our own script averages over energy, so counts and shares are approximate.", "A shell's centre is the mean energy of the middle 80% of its filled states, over all its element's atoms, and its marks are the means around their 10% and 90% points. Its count includes its share of the bonds, so a formally empty shell has one too.", "Energies are from the Fermi level, and states are counted down to −12 eV. A shell may have gaps between its marks, so its centre is a mean and needn't be a level. Weight in a distant band can pull a mark far out, and the centre too.", "Densities of states are of both spins, and are converged to about 5%, except beside narrow peaks and in dips. Those at the Fermi level are averaged over about 0.1 eV, so beside a steep edge they take in its tail.", "These states are calculated without spin–orbit coupling, which would split Au 5d.", "The remaining notes are on the crystal's structure and ground state.", "r²SCAN can give a metal moments that are too large, or that the real one lacks, and can choose the wrong order."], "caution": "Some of these results are doubtful; see the notes after them.", "values": {"filled_shells": {"Mn 3d": {"electrons_per_atom": 5.4, "centre_eV": -3.78, "lower_mark_eV": -5.8, "upper_mark_eV": -2.4}, "Pd 4d": {"electrons_per_atom": 9.5, "centre_eV": -2.11, "lower_mark_eV": -4.9, "upper_mark_eV": -1.1}, "Au 5d": {"electrons_per_atom": 9.7, "centre_eV": -4.6, "lower_mark_eV": -6.5, "upper_mark_eV": -2.5}}, "states_at_the_fermi_level_per_eV_per_atom": 0.33, "mean_states_per_eV_per_atom_in_ranges_from_the_fermi_level": {"−1.5 to 0 eV": 0.53, "−0.3 to 0 eV": 0.35, "0 to 0.3 eV": 0.31, "0 to 1.5 eV": 0.45}, "shares_at_the_fermi_level_percent": {"Au 5d": 24, "Mn 3d": 12, "Pd 4d": 5, "the rest": 60}, "states_at_the_fermi_level_per_eV_per_atom_of_its_element": {"Mn 3d": 0.23, "Pd 4d": 0.18, "Au 5d": 0.11}}, "structure": {"cell": {"a": 4.101, "c": 12.126}, "sites": [["Mn", "2g", 0, 0, 0.329], ["Pd", "1a", 0, 0, 0], ["Au", "1c", 0.5, 0.5, 0], ["Au", "2e", 0, 0.5, 0.5], ["Au", "2h", 0.5, 0.5, 0.333], ["Au", "4i", 0, 0.5, 0.167]], "relaxed_in": "r²SCAN", "starting_structure": "a calculated one from the Alexandria database"}, "ground_state": {"method": "r²SCAN", "program": "our DFT code", "energy_above_hull_meV_per_atom": 35, "magnetic_order": "antiferromagnetic"}, "notes_on_the_results": {"notes": ["Within 1.5 eV of the Fermi level the density of states, per eV and atom and averaged over about 0.1 eV, is highest (1.21) at −1.40 eV. Within 1.5 eV of the Fermi level it is lowest (0.30) at −0.45 eV.", "The rest of the states lies in shells that aren't named, such as most elements' outer s, or in no orbital, as between the atoms. At the Fermi level it is so large that the named shells are a poor description. Most metals' empty p shells aren't projected on, so their neighbours' counts and shares take in part of that weight."]}, "run_times": {"this_property": ["Our DFT code, r²SCAN single point with density of states (24 atoms, 243 k-points, 768-point k-mesh for the density of states, spin-polarised): 2.3 min on 16 vCPUs (Intel Xeon)."]}}